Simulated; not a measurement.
{"formula": "RhZn5", "space_group": "Immm", "property": "surface energy and work function", "of": {"face": "(0 1 1)", "termination": "half a plane of Zn, with Zn at 0.37 Å and Zn at 1.77 Å beneath it as cut"}, "method": {"name": "r²SCAN on a slab", "program": "dft", "known_error": "In our r²SCAN tests, work functions were 0.2 eV too low on average and up to 0.7 (37 faces of 16 crystals), and five elements' mean surface energies within 21% of measurement; compounds' are untested."}, "notes": ["The surface stress is rough: in our test on one face of a metal, it went from 0.8 to 1.9 N/m with the mesh and the thickness.", "The cut leaves half of one plane on each side, and a face that ends in a whole plane can have very different values.", "The cut breaks 52.5 Zn–Zn (2.45 to 2.80 Å) and 15.8 Rh–Zn (2.62 to 2.80 Å) bonds per nm², for the two new faces together.", "The slab is bare and stoichiometric. A learned potential (PET-OMat) chose its cut and starting positions, from which r²SCAN relaxed it, with its middle held. A reconstruction may have been missed, and no other thickness was tried."], "caution": "Some of these results are doubtful; see the notes after them.", "values": {"surface_energy_J_per_m2": 1.14, "work_function_eV": 4.29, "tensile_surface_stress_averaged_over_directions_N_per_m": 0.9, "outer_atoms_move_out_from_slab_middle_A": {"Zn": -0.15}}, "structure": {"cell": {"a": 4.205, "b": 5.232, "c": 7.395}, "sites": [["Rh", "2a", 0, 0, 0], ["Zn", "2d", 0.5, 0, 0.5], ["Zn", "8l", 0, 0.2507, 0.3351]], "relaxed_in": "r²SCAN", "starting_structure": "a calculated one from the Alexandria database", "slab": {"atoms": 48, "thickness_A": 17.1, "surface_cell": {"a": 4.21, "b": 9.06, "gamma": 90.0}}}, "ground_state": {"method": "r²SCAN", "program": "dft", "energy_above_hull_meV_per_atom": 30, "magnetic_order": "none"}, "notes_on_the_results": {"notes": ["Relaxing forms new Zn–Zn bonds of 2.49 Å in place of severed ones.", "It moves Zn atoms by up to 1.9 Å, so the values are of a face that has rearranged, and may no longer end as it was cut.", "Another cut of this face gives 1.28 J/m², as the mean of its two sides.", "Another cut of this face gives 1.16 J/m², as the mean of its two sides."]}, "run_times": {"this_property": ["The learned potential PET-OMat, first guess at the structure, which DFT may not use (6 atoms): 13 s on 4 vCPUs (AMD EPYC).", "The learned potential PET-OMat, screening and relaxations of candidate slabs, 3 runs (at most 112 atoms): from 64 s (1 face) to 5.9 min (12 faces) on 16 vCPUs, summing to 8.8 min.", "r²SCAN relaxation in a fixed cell, 5 runs (cell with vacuum): from 29 s (24 atoms, 81 k-points, 6 steps) to 2.4 min (48 atoms, 36 k-points, 4 steps) on 16 vCPUs, summing to 6.4 min.", "r²SCAN single point, 10 runs: from 16 s (24 atoms, 143 k-points, cell with vacuum) to 2.7 min (48 atoms, 77 k-points, cell with vacuum) on 16 vCPUs, summing to 11 min.", "Together these used 7.0 vCPU-hours.", "These runs were for 5 cuts of its faces together."]}}